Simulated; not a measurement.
{"formula": "C26H24Cd2N6O14", "space_group": "P-1", "property": "spin–orbit splittings at the band edges", "method": {"name": "r²SCAN with spin–orbit coupling", "program": "dft", "known_error": "In our tests on 11 semiconductors with no atom heavier than tellurium, r²SCAN's split-off energies were typically 5% under the measured ones (in Carrier and Wei, arXiv:cond-mat/0403409), while its gaps are usually too narrow, and its spin splittings have had only one test against measurement (Sakano et al., arXiv:1205.3005)."}, "notes": ["The bands, and so the gap, were made self-consistent with spin–orbit coupling, with no atom moved.", "The crystal has an inversion, which with time reversal keeps every level twofold, so no band's spins are split.", "Coordinates of k are in the reciprocal axes of the conventional cell.", "The remaining notes are on the crystal's structure and ground state.", "The gap in r²SCAN+rVV10 is typically 20 to 30% too narrow, by our tests."], "values": {"r²SCAN_gap_without_the_coupling_eV": 2.27, "r²SCAN_gap_with_the_coupling_eV": 2.27, "valence_top_at": "zone-boundary point k = (0, 0.5, 0)", "conduction_bottom_at": "zone-boundary point k = (0.5, 0, −0.5)", "valence_spin_splitting_meV": 0, "valence_spin_splitting_coefficient_α_eV_Å": 0, "conduction_spin_splitting_meV": 0, "conduction_spin_splitting_coefficient_α_eV_Å": 0}, "structure": {"cell": {"a": 8.387, "b": 9.712, "c": 10.423, "alpha": 94.1, "beta": 103.42, "gamma": 112.46}, "sites": [["N", "2i", 0.0488, 0.0719, 0.2498], ["N", "2i", 0.1863, 0.017, 0.9267], ["N", "2i", 0.1725, 0.4759, 0.8483], ["H", "2i", 0.1011, 0.8385, 0.0383], ["H", "2i", 0.1716, 0.1401, 0.7656], ["H", "2i", 0.1811, 0.6869, 0.2454], ["H", "2i", 0.1954, 0.2764, 0.1856], ["H", "2i", 0.2565, 0.7049, 0.715], ["H", "2i", 0.2761, 0.4236, 0.5431], ["H", "2i", 0.354, 0.1071, 0.119], ["H", "2i", 0.3823, 0.2334, 1.0035], ["H", "2i", 0.3628, 0.8367, 0.9422], ["H", "2i", 0.421, 0.911, 0.3437], ["H", "2i", 0.4815, 0.9064, 0.1124], ["H", "2i", 0.4685, 0.9208, 0.6411], ["Cd", "2i", 0.2341, 0.0799, 0.4442], ["C", "2i", 0.0046, 0.3402, 0.4169], ["C", "2i", 0.0472, 0.5068, 0.7432], ["C", "2i", 0.0594, 0.7985, 0.5227], ["C", "2i", 0.0711, 0.8811, 0.9473], ["C", "2i", 0.0749, 0.1733, 0.163], ["C", "2i", 0.1103, 0.0413, 0.8073], ["C", "2i", 0.1145, 0.6317, 0.6837], ["C", "2i", 0.1335, 0.5914, 0.2949], ["C", "2i", 0.1847, 0.4414, 0.4608], ["C", "2i", 0.2496, 0.5671, 0.4007], ["C", "2i", 0.3611, 0.118, 0.0168], ["C", "2i", 0.4406, 0.6797, 0.4556], ["C", "2i", 0.4889, 0.9204, 0.0103], ["O", "2i", 0.0555, 0.1659, 0.5516], ["O", "2i", 0.1096, 0.3723, 0.9076], ["O", "2i", 0.2267, 0.8772, 0.5492], ["O", "2i", 0.3332, 0.5542, 0.8707], ["O", "2i", 0.4073, 0.0048, 0.3269], ["O", "2i", 0.4704, 0.3233, 0.4313], ["O", "2i", 0.5041, 0.7788, 0.3855]], "relaxed_in": "r²SCAN+rVV10", "starting_structure": "a measured one from the Crystallography Open Database"}, "ground_state": {"method": "r²SCAN+rVV10", "program": "dft", "energy_above_hull_meV_per_atom": 271, "magnetic_order": "none"}, "notes_on_the_results": {"notes": ["Without the coupling, neither edge is a threefold level that lies clear of the other bands, so no split-off energy is given.", "The remaining notes are on the crystal's structure and ground state.", "Its volume ends 5% smaller than in the measured structure from which it began. The calculation leaves out thermal and zero-point expansion."]}, "run_times": {"this_property": ["r²SCAN single point, 2 runs (72 atoms): 14 s (18 k-points) and 24 s (60 k-points) on 16 vCPUs (AMD EPYC).", "r²SCAN single point with band energies, 2 runs (72 atoms, 18 k-points): 27 s (bands at 44 k-points) and 40 s (bands at 70 k-points) on 16 vCPUs (AMD EPYC).", "r²SCAN+SOC single point with band energies (72 atoms, 18 k-points, with a search for the band edges over many further k-points): 44 s on 16 vCPUs (AMD EPYC).", "Together these used 40 vCPU-minutes."]}}